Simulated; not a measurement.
{"formula": "LiV3OF11", "space_group": "P2_1", "property": "relaxed structure and formation energy", "method": {"name": "r²SCAN+U+rVV10 (U = 1 eV on V)", "program": "dft", "known_error": "On oxides and halides with a U in our tests, it missed measured formation enthalpies by 0.03 eV per atom and volumes by 2% on average; but in 131 F-rich crystals, r²SCAN+rVV10, mostly without a U, made every volume smaller than the measured one, by 6% on average. Its competing phases and elements may have used any of our builds. Put on one zero, their energies agreed within 0.13 meV per atom in nine of ten, but about one magnetic run in fifty ended in another state."}, "notes": ["The hull is built from a list of measured and predicted phases of these elements, in the same method. Most of those were relaxed by a learned potential and then loosely by DFT, which in a few left the potential's cell as it was.", "The energies of the metals with a U, and of O₂, F₂ and Cl₂, each have a shift that is fitted to measured formation enthalpies.", "In our tests on fluorides of Cr and Co, the method favoured the metal's higher valence by about 0.2 eV per metal atom, which bears on the energy above the hull.", "A label such as V1 counts that element's sites, in the structure's order.", "The formation energy is relative to bcc Li, V's fitted energy, O₂'s fitted energy and F₂'s fitted energy.", "In our tests on five chlorides and bromides, the gap in r²SCAN with a U was up to 1.5 eV too narrow. We have tested no fluoride, whose gap may be several eV too narrow.", "r²SCAN+U+rVV10 can choose the wrong magnetic order, or give one to a crystal that really has none.", "A U can give moments to a compound with one d electron that really has none, as it does the metal SrVO₃, and VO₂, whose ions really pair."], "caution": "Some of these results are doubtful; see the notes after them.", "values": {"formation_energy_eV_per_atom": -2.969, "energy_above_hull_meV_per_atom": 32, "band_gap_eV": 0.9, "density_g_per_cm3": 3.39, "volume_Å3_per_atom": 11.78, "magnetic_order": "antiferromagnetic", "kind_of_order_is_decided_in_this_method": false, "net_moment_μB_per_formula_unit": 0.0, "dimensions_of_bonding": 2, "is_polar": true, "nearest_neighbours_Å": {"V–O": 1.69, "V–F": 1.71, "Li–F": 1.85}, "neighbours": {"Li": "5 F (4 at 1.85 to 1.91 and 1 at 2.60 Å)", "V1": "1 O at 1.69 Å and 5 F at 1.75 to 2.11 Å [VOF₅ octahedron, uneven bonds, angles 76 to 108°]", "V2": "6 F (2 at 1.73, 3 at 1.92 and 1 at 1.93 Å) [VF₆ octahedron, uneven bonds]", "V3": "5 F at 1.71 to 1.98 Å and 1 O at 1.84 Å [VF₅O octahedron, uneven bonds, angles 81 to 100°]", "O": "2 V at 1.69 and 1.84 Å (153° apart)", "F1": "2 Li at 1.85 and 1.90 Å and 1 V at 1.94 Å", "F2, F5, F9 and F10": "2 V at 1.89 to 1.95 Å (140 to 144° apart)", "F3, F4, F7 and F8": "1 V at 1.71 to 1.75 Å", "F6": "1 Li at 1.91 Å and 2 V at 1.98 and 2.11 Å", "F11": "1 V at 1.84 Å and 2 Li at 1.89 and 2.60 Å"}, "shortest_distances_of_other_pairs_Å": {"Li–V": 3.04, "Li–Li": 3.34, "V–V": 3.44}, "lowest_mixture_of_other_formulas": [{"formula": "VF4", "space_group": "P2_1/c", "share_of_atoms": 0.469, "formation_energy_eV_per_atom": -2.982}, {"formula": "Li2VF6", "space_group": "P4_2/mnm", "share_of_atoms": 0.281, "formation_energy_eV_per_atom": -3.146, "structure_is_from": "the Materials Project"}, {"formula": "VOF2", "space_group": "Cc", "share_of_atoms": 0.25, "formation_energy_eV_per_atom": -2.871, "structure_is_from": "our own calculations"}], "energy_above_that_mixture_meV_per_atom": 32}, "structure": {"cell": {"a": 5.307, "b": 4.958, "c": 14.49, "beta": 98.65}, "sites": [["Li", "2a", 0.214, 0, 0.5114], ["V", "2a", 0.0516, 0.2304, 0.6878], ["V", "2a", 0.2497, 0.6999, 0.9998], ["V", "2a", 0.4231, 0.2032, 0.3161], ["O", "2a", 0.1264, 0.0043, 0.2965], ["F", "2a", 0.0485, 0.3035, 0.5562], ["F", "2a", 0.0671, 0.3888, 1.0346], ["F", "2a", 0.1114, 0.0537, 0.7931], ["F", "2a", 0.2284, 0.571, 0.888], ["F", "2a", 0.2437, 0.5094, 0.3549], ["F", "2a", 0.2593, 0.907, 0.6409], ["F", "2a", 0.2697, 0.8258, 0.1121], ["F", "2a", 0.4133, 0.344, 0.2081], ["F", "2a", 0.3851, 0.4009, 0.7131], ["F", "2a", 0.4336, 0.01, -0.0339], ["F", "2a", 0.4665, 0.1087, 0.4406]], "relaxed_in": "r²SCAN+U+rVV10 (U = 1 eV on V)", "before_relaxation": {"source": "a calculated one from the Materials Project", "space_group": "P2_1", "cell": {"a": 5.403, "b": 5.254, "c": 15.617, "beta": 99.82}, "sites": [["Li", "2a", 0.2095, 0, 0.4921], ["V", "2a", 0.0754, 0.3061, 0.6746], ["V", "2a", 0.2499, 0.7809, 0.9999], ["V", "2a", 0.4021, 0.272, 0.3261], ["O", "2a", 0.1389, 0.0586, 0.3548], ["F", "2a", 0.0119, 0.2121, 0.5493], ["F", "2a", 0.0411, 0.4755, 0.9766], ["F", "2a", 0.1731, 0.3551, 0.7884], ["F", "2a", 0.1756, 0.8664, 0.889], ["F", "2a", 0.1869, 0.5655, 0.3047], ["F", "2a", 0.3031, 0.9926, 0.6828], ["F", "2a", 0.3205, 0.6977, 0.111], ["F", "2a", 0.3623, 0.2051, 0.2148], ["F", "2a", 0.3737, 0.4827, 0.6471], ["F", "2a", 0.4595, 0.0863, 0.0233], ["F", "2a", 0.4797, 0.3529, 0.4446]]}}, "notes_on_the_results": {"notes": ["DFT reaches this structure both by itself and after a learned potential has taken the relaxation's first steps. No distortion of lower symmetry was looked for, except any that an order of spins or orbitals brings, so the crystal may be unstable against one.", "The crystal's relaxation moved far from the starting structure.", "Through its 5 F, Li shares edges with 2 V, and corners with 4 Li (Li–F–Li 124 to 126°) and 2 V. Through their 1 O and 5 F, V1 and V3 each share an edge with 1 Li, and corners with 1 Li and 4 V (V–O/F–V 138 to 153°). Through its 6 F, V2 shares corners with 4 V (V–F–V 141 to 142°).", "The strongest bonds, judged by their lengths, form layers, and the shortest contact between those is F–F at 2.78 Å.", "Another structure of this formula, one from the Materials Project in space group P1, lies 27 meV per atom above the crystal.", "The magnetic order is undecided, since the lowest states are too close to rank with confidence.", "Occupations of the d shells' natural orbitals, out of 1 for each spin, with U = 1 eV on V: V1, majority 0.97, 0.34, 0.29, 0.26, 0.20 and minority 0.28, 0.23, 0.19, 0.17, 0.10; V2, majority 0.98, 0.32, 0.23, 0.22, 0.21 and minority 0.29, 0.21, 0.19, 0.18, 0.09; V3, majority 0.96, 0.32, 0.26, 0.23, 0.21 and minority 0.28, 0.24, 0.18, 0.17, 0.11.", "The electrons with a U may settle in several states, and this is the lowest that a search found in this cell.", "Whether the band gap is direct is left open, since the calculated cell is nearly 3 copies of a smaller one, whose bands it folds together."]}, "run_times": {"relaxation_and_ground_state": ["The learned potential PET-OMat, first guess at the structure, which DFT may not use (32 atoms): 26 s on 4 vCPUs (AMD EPYC).", "r²SCAN+U+rVV10 single point, 29 runs (spin-polarised): from 10 s (32 atoms, 18 k-points, light settings) to 97 s (32 atoms, 128 k-points) on 16 vCPUs, summing to 17 min.", "r²SCAN+U+rVV10 single point, 78 runs: from 17 s (32 atoms, 40 k-points, light settings) to 3.8 min (64 atoms, 25 k-points, spin-polarised, light settings) on 4 vCPUs, summing to 2.0 h.", "r²SCAN+U+rVV10 single point, 23 runs (spin-polarised): from 4 s (32 atoms, 50 k-points, light settings) to 6 s (32 atoms, 128 k-points) on one H100 GPU, summing to 1.7 min.", "r²SCAN+U+rVV10 search for the lowest filling of the orbitals, 2 runs (32 atoms, 9 k-points, spin-polarised, light settings): 4.3 to 6.5 min each on 4 vCPUs (AMD EPYC).", "r²SCAN+U+rVV10 search for the lowest filling of the orbitals, 2 runs (32 atoms, 9 k-points, spin-polarised, light settings): 18 to 25 s each on 16 vCPUs.", "r²SCAN+U+rVV10 relaxation, 8 runs (spin-polarised): from 5 s (32 atoms, 32 k-points, 2 steps) to 16 s (32 atoms, 50 k-points, 15 steps) on one H100 GPU, summing to 66 s.", "r²SCAN+U+rVV10 relaxation, 14 runs (32 atoms, spin-polarised): from 30 s (32 k-points, 2 steps) to 11 min (112 k-points, 29 steps) on 16 vCPUs, summing to 43 min.", "r²SCAN+U+rVV10 single point with band energies (32 atoms, 112 k-points, bands at 179 k-points, spin-polarised): 2.0 min on 16 vCPUs (AMD EPYC).", "r²SCAN+U+rVV10 single point with band energies (32 atoms, 112 k-points, bands at 30 k-points, spin-polarised): 6 s on one H100 GPU.", "Together these used 26 vCPU-hours and 2.9 min of an H100."]}}